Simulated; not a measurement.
{"film": "amorphous Ga–Zn oxide (Ga:Zn = 1:2)", "defect": "an oxygen vacancy", "method": "Plane-wave PAW DFT in VASP 6.6.1, with the potentials In_d, Ga_d_GW, Zn, O and H, at 450 eV, in a periodic amorphous cell of about 72 metal atoms, made self-consistent at the one k-point (¼, ¼, ¼). Each run begins with a rough one in PBEsol, which in a charged cell gives a BRMIX warning, as it starts from neutral atoms. Every run is a single point at a structure that r²SCAN relaxed in our DFT code, in a cell that a learned potential had quenched. A defect's structure is a minimum from a search about one site. It needn't be the lowest there, nor its charge the stable one. The cell has one defect for about 100 O, and a uniform background cancels any charge. Its O are matched to the perfect film's by the least movement, which also names any vacant site, and a distance from the defect is from the nearest of that site and its H. The O K edge is the absorption of X-rays by one O's 1s electron, in the dipole approximation, as the mean of three polarisations. The cell is made self-consistent, without spin, with a whole 1s electron or half of one taken from that O and from the cell, in the meta-GGA r²SCAN or LAK. With that density held, the empty levels are found at four special k-points. A line's energy is its level, plus the cost in total energy of the whole hole in the same functional, plus one constant for each method, which puts crystalline ZnO's highest peak at 537.6 eV, the median of seven published spectra, which span 1.1 eV. Lines are Gaussians, 1 eV wide at half height, and there are no vibrations or excitations of a second electron. Everything is for 528 to 548 eV. The edge is where the cross-section first reaches 0.25 Mb, the mean energy is weighted by it, and a peak is a maximum that stands out by 3% of the highest. An initial-state shift is the depth of r²SCAN's 1s level with no hole, less the mean in the perfect cell. For that, the levels of the half of the atoms that lie furthest from the defect are aligned with the perfect cell's. The O is the hydroxyl's, or at a vacancy the one within 4 Å whose level the vacancy changes most, up or down. It's compared with the O at the same site of the perfect film. A film's spectrum would be the mean over all its O. The initial-state shifts aren't corrected for the charged defect's periodic images or background. In, Ga and Zn count as bonded to O within 2.65, 2.35 and 2.5 Å, and to H within 2.45, 2.2 and 2.25, and H to O within 1.3.", "film's_making": "The film is modelled by 7 cubic, periodic and stoichiometric cells of 156 atoms, with no surface and no hydrogen of their own. A learned potential cooled each from a melt, at 30 K/ps from 1,900 to 700 K, at no pressure. Most compositions were cooled more slowly, but those like this one then tend to crystallise. 1 more of this film's cells was dropped for beginning to crystallise. r²SCAN relaxed the cells to zero pressure, though a cube keeps a shear stress of about 1 GPa, and aged them: it put a vacancy (neutral, and +2) or a proton at each O, or a hydride beside each metal atom, relaxed, undid that and relaxed again, and kept any form that was over 0.04 eV lower with no O–O or metal–metal bond. A wider search can still find lower ones. A sputtered or ALD film isn't made so, and its structure may differ.", "known_errors": "At three sites in r²SCAN with a whole hole, a 3×3×3 mesh in place of the four k-points changed the cross-section by 1% on average, and moved the edge and peaks by at most 0.1 eV, though a faint peak can come or go. No larger cell was tried, and no second code has repeated a spectrum.", "lab_check": "Six measured peaks of crystalline β-Ga₂O₃, In₂O₃ and Mg(OH)₂ were compared with our nearest ones. On the scale that we had fixed beforehand, from the highest peaks of ZnO and MgO, r²SCAN's with a whole hole were 1.0 eV off on average, or 30% of the peaks' spacing, which misses our bar of 15%. That matched different peaks of MgO, so after seeing the spectra we set the scale here on ZnO alone. On it the miss is 0.5 eV (15%) with a whole hole in either functional, which is no fresh test. Half a hole does as well on the oxides, but gives no separate first peak in the hydroxide. The heights weren't checked, and we found no measured spectrum of a film like these or of a defect.", "series": "O K edges: oxygen vacancies in amorphous Ga–Zn oxide (Ga:Zn = 1:2)", "cell": {"name": "cell 6, site 126", "atoms_with_no_defect": "Ga24 Zn48 O84", "side_Å": 12.54, "film's_density_g/cm³": 5.14}, "charge": "+2", "metals_about_the_vacant_site_in_the_perfect_film": "GaZn3", "atoms_within_4_Å_of_the_defect_or_described_below,_by_their_numbers_in_this_cell,_xyz_in_Å": "the vacant site: 0.00 0.00 0.00; O 101: 1.90 -0.53 -0.05; Ga 13: 1.50 1.02 -1.05; Zn 59: 0.73 -2.18 -0.10; Zn 63: -0.70 1.10 2.03; O 153: -0.31 1.83 -1.65; Zn 62: -2.06 0.77 -1.20; O 136: -2.15 1.34 0.68; O 120: -2.07 -1.19 -1.19; O 116: 0.89 0.28 2.63; Zn 27: 2.62 -0.07 1.78; O 112: 1.82 0.31 -2.71; O 111: 0.92 -2.61 -1.91; O 103: 2.28 2.51 -0.37; O 132: 0.62 -3.06 1.53; Zn 39: 0.14 1.14 -3.50; O 105: -0.37 3.09 2.06; Zn 57: 0.84 -1.63 3.37; Zn 25: -3.42 0.36 1.83; Zn 30: -1.77 -1.75 -3.01; Zn 38: 1.38 3.48 1.13; Zn 66: 3.48 -1.82 -0.52", "O": "atom 153", "is": "the most changed O within 4 Å", "neighbours_(and_how_many_O_each_metal_has)": "Ga at 1.96 Å (4 O), Zn at 2.02 Å (4 O), Ga at 2.07 Å (4 O), Zn at 2.10 Å (4 O)", "from_the_defect_Å": 2.48, "in_the_perfect_film": "Ga at 1.82 Å (4 O), Zn at 1.91 Å (4 O), Zn at 1.97 Å (4 O)", "moved_from_there_Å": 0.43, "initial-state_shift_in_r²SCAN_eV": 1.13, "of_which_the_change_from_the_perfect_film_eV": 1.24, "absorption_in_the_perfect_film": {"cross-section_in_Mb_at_every_0.5_eV_from_528_eV": {"r²SCAN, whole hole": "0.00 0.00 0.00 0.00 0.00 0.00 0.02 0.06 0.15 0.30 0.47 0.70 0.94 1.04 1.04 1.11 1.10 0.97 0.88 0.83 0.71 0.62 0.58 0.54 0.50 0.43 0.41 0.45 0.46 0.44 0.44 0.41 0.38 0.37 0.36 0.33 0.31 0.30 0.29 0.30 0.31", "r²SCAN, half a hole": "0.00 0.00 0.00 0.00 0.00 0.01 0.04 0.10 0.18 0.28 0.41 0.58 0.72 0.83 0.99 1.14 1.16 1.17 1.20 1.11 0.96 0.83 0.76 0.73 0.63 0.54 0.57 0.58 0.57 0.59 0.56 0.52 0.48 0.45 0.42 0.39 0.37 0.35 0.34 0.34 0.35", "LAK, whole hole": "0.00 0.00 0.00 0.00 0.00 0.00 0.02 0.08 0.18 0.33 0.50 0.72 0.94 1.00 1.01 1.09 1.05 0.93 0.84 0.77 0.66 0.59 0.57 0.53 0.48 0.42 0.40 0.44 0.44 0.43 0.43 0.40 0.37 0.36 0.35 0.32 0.30 0.29 0.28 0.29 0.30"}, "peaks_in_eV_(and_Mb)": {"r²SCAN, whole hole": "535.7 (1.13), 541.8 (0.46)", "r²SCAN, half a hole": "536.9 (1.20), 541.3 (0.59)", "LAK, whole hole": "535.6 (1.10), 541.7 (0.44)"}, "edge_eV": {"r²SCAN, whole hole": 532.35, "r²SCAN, half a hole": 532.36, "LAK, whole hole": 532.24}, "mean_energy_eV": {"r²SCAN, whole hole": 538.55, "r²SCAN, half a hole": 538.91, "LAK, whole hole": 538.48}}, "absorption_with_the_defect": {"cross-section_in_Mb_at_every_0.5_eV_from_528_eV": {"r²SCAN, whole hole": "0.00 0.00 0.00 0.00 0.00 0.00 0.00 0.01 0.07 0.32 0.76 1.08 1.15 1.17 1.06 0.98 1.02 1.02 0.93 0.79 0.67 0.61 0.54 0.54 0.52 0.45 0.39 0.36 0.38 0.43 0.43 0.45 0.45 0.41 0.38 0.35 0.31 0.29 0.27 0.26 0.25", "r²SCAN, half a hole": "0.00 0.00 0.00 0.00 0.00 0.00 0.01 0.04 0.15 0.35 0.62 0.85 1.04 1.13 1.09 1.16 1.30 1.30 1.16 0.99 0.92 0.82 0.76 0.72 0.68 0.60 0.50 0.49 0.52 0.53 0.55 0.56 0.54 0.51 0.45 0.39 0.36 0.34 0.32 0.30 0.28", "LAK, whole hole": "0.00 0.00 0.00 0.00 0.00 0.00 0.00 0.02 0.11 0.41 0.84 1.07 1.09 1.10 1.01 0.96 1.01 0.98 0.89 0.74 0.64 0.58 0.52 0.53 0.50 0.44 0.38 0.34 0.37 0.42 0.43 0.45 0.45 0.41 0.37 0.34 0.30 0.28 0.27 0.25 0.25"}, "peaks_in_eV_(and_Mb)": {"r²SCAN, whole hole": "534.4 (1.17), 536.2 (1.03), 543.7 (0.46)", "r²SCAN, half a hole": "534.5 (1.13), 536.3 (1.32), 543.4 (0.56)", "LAK, whole hole": "534.3 (1.10), 536.1 (1.01), 543.7 (0.46)"}, "edge_eV": {"r²SCAN, whole hole": 532.4, "r²SCAN, half a hole": 532.27, "LAK, whole hole": 532.28}, "mean_energy_eV": {"r²SCAN, whole hole": 538.31, "r²SCAN, half a hole": 538.62, "LAK, whole hole": 538.27}}, "change_from_the_perfect_film_eV": {"edge": {"r²SCAN, whole hole": 0.04, "r²SCAN, half a hole": -0.09, "LAK, whole hole": 0.04}, "mean energy": {"r²SCAN, whole hole": -0.23, "r²SCAN, half a hole": -0.29, "LAK, whole hole": -0.21}}, "run_times": ["r²SCAN ground state, with core levels and field gradients, in VASP, 2 runs (155 to 156 atoms): 522 to 589 s each on 16 vCPUs (AMD EPYC, Intel Xeon).", "r²SCAN single point with a core hole, and its absorption at that density, in VASP, 2 runs (155 to 156 atoms): 1,661 to 1,875 s each on 16 vCPUs (AMD EPYC).", "r²SCAN single point with half a core hole, and its absorption at that density, in VASP, 2 runs (155 to 156 atoms): 1,201 to 1,750 s each on 16 vCPUs (AMD EPYC).", "LAK single point with a core hole, and its absorption at that density, in VASP, 2 runs (155 to 156 atoms): 1,502 to 1,798 s each on 16 vCPUs (Intel Xeon).", "LAK ground state, with core levels and field gradients, in VASP, 2 runs (155 to 156 atoms): 376 to 619 s each on 16 vCPUs (AMD EPYC, Intel Xeon)."]}